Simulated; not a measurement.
{"formula": "Sc5Te4", "space_group": "I4/m", "property": "surface energy and work function", "of": {"face": "(1 1 0)", "termination": "Te, with Sc at 0.10 Å beneath it as cut"}, "method": {"name": "r²SCAN+rVV10 on a slab", "program": "dft", "known_error": "In our r²SCAN tests on four faces of Fe and Ni, work functions were 0.25 to 1.0 eV too low, and Fe's mean surface energy matched measurement; other magnets' are untested."}, "notes": ["The slab was started in the crystal's magnetic order, and no other was tried at the face.", "The surface stress is rough: in our test on one face of a metal, it went from 0.8 to 1.9 N/m with the mesh and the thickness.", "The moments are sizes, for each element's outermost atoms, however deep those lie. Each is within a sphere whose radius is about 0.4 of its atom's shortest bond, so a change in that bond at the face changes the value by that alone.", "The cut breaks 6.4 Sc–Sc (3.62 Å) and 6.4 Sc–Te (2.91 Å) bonds per nm², for the two new faces together.", "The slab is bare and stoichiometric. A learned potential (PET-OMat) chose its cut and starting positions, from which r²SCAN+rVV10 relaxed it. A reconstruction may have been missed, and no other thickness was tried.", "The values leave out spin–orbit coupling.", "The remaining notes are on the crystal's structure and ground state.", "r²SCAN+rVV10 can give a metal moments that are too large, or that the real one lacks, and can choose the wrong order."], "caution": "The crystal's structure or ground state is in some doubt; see the notes after the results.", "values": {"surface_energy_J_per_m2": 0.5, "work_function_eV": 3.33, "tensile_surface_stress_averaged_over_directions_N_per_m": -0.3, "outer_atoms_move_out_from_slab_middle_A": {"Te": -0.04}, "moment_within_spheres_of_topmost_atoms_μB": {"Sc": 0.54}, "their_moment_within_spheres_in_the_crystal_μB": {"Sc": 0.52}}, "structure": {"cell": {"a": 10.86, "c": 4.074}, "sites": [["Sc", "2a", 0, 0, 0], ["Sc", "8h", 0.307, 0.3757, 0], ["Te", "8h", 0.0601, 0.2707, 0]], "relaxed_in": "r²SCAN+rVV10", "starting_structure": "a calculated one from the Alexandria database", "slab": {"atoms": 18, "thickness_A": 15.4, "surface_cell": {"a": 4.07, "b": 7.94, "gamma": 75.1}}}, "ground_state": {"method": "r²SCAN+rVV10", "program": "dft", "energy_above_hull_meV_per_atom": 68, "magnetic_order": "ferromagnetic", "kind_of_order_is_decided_in_this_method": false}, "notes_on_the_results": {"notes": ["The remaining notes are on the crystal's structure and ground state.", "The magnetic order is undecided, since the lowest states are too close to rank with confidence."]}, "run_times": {"this_property": ["The learned potential PET-OMat, first guess at the structure, which DFT may not use (9 atoms): 7 s on 4 vCPUs (Intel Xeon).", "The learned potential PET-OMat, screening and relaxations of candidate slabs, 3 runs (at most 96 atoms): from 33 s (1 face) to 4.5 min (14 faces) on 16 vCPUs, summing to 5.8 min.", "r²SCAN+rVV10 relaxation in a fixed cell (18 atoms, 45 k-points, spin-polarised, cell with vacuum, 7 steps): 7 s on one H100 GPU.", "r²SCAN+rVV10 relaxation in a fixed cell, 2 runs (spin-polarised, cell with vacuum): 87 s (18 atoms, 36 k-points, 6 steps) and 4.5 min (27 atoms, 27 k-points, 5 steps) on 16 vCPUs (Intel Xeon).", "r²SCAN+rVV10 single point, 4 runs (spin-polarised): from 2.2 min (18 atoms, 70 k-points, cell with vacuum) to 8.6 min (18 atoms, 98 k-points, cell with vacuum) on 4 vCPUs, summing to 22 min.", "r²SCAN+rVV10 single point (27 atoms, 56 k-points, spin-polarised, cell with vacuum): 70 s on 16 vCPUs (AMD EPYC).", "r²SCAN+rVV10 single point (9 atoms, 882 k-points, spin-polarised): 6 s on one H100 GPU.", "Together these used 4.9 vCPU-hours and 12 s of an H100.", "These runs were for 3 cuts of its faces together."]}}